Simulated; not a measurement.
{"formula": "Mg2InNpO6", "space_group": "R3", "property": "effective masses", "method": {"name": "r²SCAN without spin–orbit coupling or phonons, as the bare bands' conductivity masses, averaged over each edge's carriers at 300 K", "program": "The DFT code and BoltzTraP2 26.3.1"}, "notes": ["A carrier's mass is the harmonic mean over directions.", "The distance to the next band is the least at one k-point, among the states within 0.1 eV of the edge.", "A density-of-states mass is that of one band with both spins which would hold as many carriers.", "The moments are held in their order, which a real crystal may have lost at 300 K. Another order, even of nearly the same energy, can halve or double a heavy mass.", "Values are capped at 50 mₑ. A heavier mass is only rough, and the interpolation's noise can make it far too light.", "In reality an actinide's 5f bands are much changed by spin–orbit coupling and by correlation, which are left out, so the figures for any edge that is made of them are only a rough guide.", "Coordinates of k are in the reciprocal axes of the conventional cell.", "The remaining notes are on the crystal's structure and ground state.", "A partly filled 5f shell has several states in r²SCAN, and a calculation can end in one that is up to 0.1 eV per atom above the lowest, with another gap and another ranking of the magnetic orders.", "The ground state's moments on neptunium are the spins alone, without the orbital moments that spin–orbit coupling brings. The real moments on neptunium, and their order, may be quite different, or they may vanish.", "r²SCAN puts the filled 5f levels of neptunium too high and the empty ones too low, so the real gap may be much wider than r²SCAN's, as it was by 1.5 to 2 eV in our tests of three dioxides.", "The ground state's two gaps alone don't show whether spin–orbit coupling has inverted the bands.", "With spin–orbit coupling a gap in r²SCAN is usually too narrow, unless the bands are inverted, so it needn't be nearer the real one than the gap without.", "r²SCAN can choose the wrong magnetic order, or give one to a crystal that really has none."], "caution": "Some of these results are doubtful; see the notes after them.", "structure": {"cell": {"a": 5.377, "c": 14.502}, "sites": [["Mg", "3a", 0, 0, 0], ["Mg", "3a", 0, 0, 0.4949], ["In", "3a", 0, 0, 0.2072], ["Np", "3a", 0, 0, 0.7034], ["O", "9b", 0.0095, 0.3077, 0.103], ["O", "9b", 0.0116, 0.7068, 0.6042]], "relaxed_in": "r²SCAN", "starting_structure": "a calculated one from the Alexandria database"}, "values": {"electron_mass_mₑ": 43, "electron_masses_by_direction_mₑ": {"in the ab plane": "over 50", "along c": 28}, "electron_density_of_states_mass_mₑ": 27, "effective_density_of_conduction_states_at_300_K_per_cm3": 3.6e+21, "conduction_bottom_at": "near k = (0.21, 0.29, 0.43)", "distance_to_the_next_conduction_band_of_its_spin_eV": 0.01, "distance_to_the_conduction_bottom_of_the_other_spin_eV": 0.49, "hole_mass_mₑ": 7.1, "hole_masses_by_direction_mₑ": {"in the ab plane": 5.2, "along c": 26}, "hole_density_of_states_mass_mₑ": 12, "effective_density_of_valence_states_at_300_K_per_cm3": 1e+21, "valence_top_at": "near k = (0.63, −0.26, 0.45)", "distance_to_the_next_valence_band_of_its_spin_eV": 0.48, "distance_to_the_valence_top_of_the_other_spin_eV": 1.72}, "ground_state": {"method": "r²SCAN", "program": "dft", "energy_above_hull_meV_per_atom": 67, "magnetic_order": "ferromagnetic"}, "notes_on_the_results": {"notes": ["Spin–orbit coupling, which is left out, takes much of r²SCAN's gap, so the real masses may be far from these, and even several times lighter.", "The conduction band comes within 0.02 eV of its bottom at a point near k = (0.63, −0.26, 0.45) too.", "Electrons, whose edge lies at a point near k = (0.21, 0.29, 0.43): 59 mₑ in the ab plane and 28.1 along c, with a harmonic mean of 43.2. Their band comes within 0.02 eV of that edge at a point near k = (0.63, −0.26, 0.45), where the gap counts as direct. Their density-of-states mass, that of one band with both spins which would hold as many carriers as all their valleys do, is 27.2 mₑ. At the edge's own wavevector, the next band of its spin lies 0.10 eV higher. Among the states within 0.1 eV of the edge, that vertical distance falls to about 0.01 eV. The other spin's edge lies about 0.49 eV higher.", "The gap of these bands, 1.09 eV, is well under HSE06's, 3.11, so their edges may be other states than the real ones, or have other shapes."], "on_the_method": {"known_error": "We have no test on magnets or on bands as narrow as its electrons' and holes', whose masses depend strongly on the functional, and whose real carriers often hop as small polarons."}}, "run_times": {"this_property": ["r²SCAN single point with band energies, 6 runs (10 atoms, 8×8×8 k-mesh, spin-polarised): from 27 s (bands at 292 k-points) to 39 s (bands at 78 k-points) on 16 vCPUs, summing to 3.2 min.", "BoltzTraP2, band interpolation and Boltzmann transport (10 atoms, 6 bands, 355 irreducible k-points): 8 s on 4 vCPUs (AMD EPYC).", "Together these used 52 vCPU-minutes."]}}